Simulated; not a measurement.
{"formula": "Sc4CuIn3", "space_group": "P4/mmm", "property": "electric field gradients and quadrupole couplings", "method": {"name": "r²SCAN", "program": "dft", "known_error": "In our tests on 74 crystals, none a known magnet or with a U, 83 quadrupole couplings lay typically 10% from the measured ones, but small ones can be far off, and in four salts with nearly degenerate d orbitals Fe's Mössbauer splittings were mostly 1.6 to 3 times too large."}, "notes": ["The gradients are for atoms at rest. Vzz is the tensor's principal value of largest size. A coupling is the size of eQVzz/h, for the isotope's tabulated quadrupole moment Q (Stone, IAEA, INDC(NDS)-0833, 2021). A site's number counts its element's sites in the structure's order.", "Spin–orbit coupling is left out, which can move the gradients at and beside In. In our tests it moved some heavy elements' by next to nothing, and Bi's in Bi₂Se₃ by over half.", "The gradients are those of the magnetic state, whose order, uneven filling of the orbitals or slight distortion can give a site a gradient or an asymmetry that the structure's symmetry forbids. Where it makes a site's atoms differ, the largest is given. An NQR line leaves out the hyperfine field of that order, which would split it.", "The remaining notes are on the crystal's structure and ground state.", "r²SCAN can give a metal moments that are too large, or that the real one lacks, and can choose the wrong order."], "caution": "The crystal's structure or ground state is in some doubt; see the notes after the results.", "values": {"sites": {"Sc1": {"Vzz_1e21_V_per_m2": 0.48, "asymmetry": 0.0, "isotope": "45Sc", "quadrupole_coupling_size_MHz": 2.57, "highest_NQR_line_MHz": 0.55}, "Sc2": {"Vzz_1e21_V_per_m2": 1.2, "asymmetry": 0.0, "isotope": "45Sc", "quadrupole_coupling_size_MHz": 6.39, "highest_NQR_line_MHz": 1.37}, "Cu": {"Vzz_1e21_V_per_m2": 2.67, "asymmetry": 0.0, "Vzz_axis": "along c", "isotope": "63Cu", "quadrupole_coupling_size_MHz": 14.2, "highest_NQR_line_MHz": 7.1}, "In1": {"Vzz_1e21_V_per_m2": -11.5, "asymmetry": 0.0, "isotope": "115In", "quadrupole_coupling_size_MHz": 215, "highest_NQR_line_MHz": 35.8}, "In2": {"Vzz_1e21_V_per_m2": -9.72, "asymmetry": 0.0, "isotope": "115In", "quadrupole_coupling_size_MHz": 182, "highest_NQR_line_MHz": 30.3}}}, "structure": {"cell": {"a": 3.271, "c": 15.702}, "sites": [["Sc", "2g", 0, 0, 0.0999], ["Sc", "2g", 0, 0, 0.366], ["Cu", "1c", 0.5, 0.5, 0], ["In", "1d", 0.5, 0.5, 0.5], ["In", "2h", 0.5, 0.5, 0.2325]], "relaxed_in": "r²SCAN", "starting_structure": "a calculated one from the Alexandria database"}, "ground_state": {"method": "r²SCAN", "program": "dft", "energy_above_hull_meV_per_atom": 19, "magnetic_order": "antiferromagnetic", "kind_of_order_is_decided_in_this_method": false}, "notes_on_the_results": {"notes": ["By Löwdin's projections, Cu's d orbitals hold 9.68 electrons, and dxy + dx²−y² − (dxz + dyz)/2 − dz² is −0.02, with z along the axis of Vzz. These counts move charge from anions to cations, so they compare only between sites with like neighbours, and to about 0.03 electron. A positive imbalance makes Vzz more positive, but uneven p orbitals, which aren't counted, often outweigh it.", "At Sc1, Sc2, In1 and In2, a coarser mesh of k-points may change the gradient by up to a quarter, or by 0.04 × 10²¹ V/m² where it is small.", "The remaining notes are on the crystal's structure and ground state.", "The magnetic order is undecided, since the lowest states are too close to rank with confidence."]}, "run_times": {"this_property": ["r²SCAN single point with electric field gradients, 2 runs (8 atoms, spin-polarised): 55 s (1,176 k-points) and 1.8 min (2,352 k-points) on 16 vCPUs (AMD EPYC).", "r²SCAN single point (8 atoms, 512 k-points, spin-polarised): 2.0 min on 4 vCPUs (AMD EPYC).", "Together these used 51 vCPU-minutes."]}}